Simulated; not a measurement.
{"formula": "Ag2HgSiS4", "space_group": "Pmn2_1", "property": "dielectric response", "method": {"name": "r²SCAN perturbation theory, at 0 K", "program": "dft"}, "notes": ["In our tests on crystals that have gaps under 1.5 eV and no Pb or Bi, the electronic permittivity was up to 40% off.", "The indices and the reflectance, at normal incidence, hold well below the gap and above the vibrations, and the polarisability is by Clausius and Mossotti's relation. A single permittivity is a mean over directions, and the single index and the reflectance follow from the mean electronic permittivity. The principal indices are listed lowest first, and the birefringence is their spread.", "Tensors have x along a and y in the plane of a and b, and a Born tensor is that of the atom at its site's listed position, with a row for each direction of the field. An element's sites are numbered in the structure's order.", "The listed frequencies are harmonic, at Γ and transverse, with each degenerate set given once. Stability away from Γ wasn't calculated.", "The static permittivity is for a cell that keeps its shape, so it leaves out any part from a piezoelectric strain.", "The values leave out spin–orbit coupling.", "The remaining notes are on the crystal's structure and ground state.", "r²SCAN puts Cu's and Ag's filled d levels too high, so such a compound's gap is typically 0.6 to 1.1 eV too narrow, and can close."], "caution": "Some of these results are doubtful; see the notes after them.", "structure": {"cell": {"a": 7.665, "b": 7.04, "c": 6.636}, "sites": [["Ag", "4b", 0.2412, 0.1707, 0], ["Hg", "2a", 0, 0.3673, 0.4858], ["Si", "2a", 0, 0.6756, 0.9825], ["S", "2a", 0, 0.3913, 0.8726], ["S", "2a", 0, 0.6852, 0.3037], ["S", "4b", 0.2252, 0.827, 0.8778]], "relaxed_in": "r²SCAN", "starting_structure": "a guess, made by putting other elements into another crystal's structure, and relaxing or resizing it with learned potentials"}, "values": {"static_permittivity": 13.1, "electronic_permittivity": 6.65, "ionic_permittivity": 6.45, "refractive_index": 2.58, "principal_refractive_indices": [2.521, 2.567, 2.646], "birefringence": 0.125, "reflectance_below_the_gap": 0.195, "electronic_polarisability_Å3_per_formula_unit": 27.9, "static_permittivity_tensor": [[16.7, 0, 0], [0, 9.73, 0], [0, 0, 12.8]], "electronic_permittivity_tensor": [[6.59, 0, 0], [0, 6.35, 0], [0, 0, 7.0]], "born_charges_e": [{"site": "Ag", "mean": 1.08, "tensor": [[0.92, -0.05, -0.05], [0.06, 1.2, 0], [0.05, 0, 1.1]]}, {"site": "Hg", "mean": 2.62, "tensor": [[2.92, 0, 0], [0, 2.13, 0.04], [0, -0.22, 2.79]]}, {"site": "Si", "mean": 2.95, "tensor": [[3.22, 0, 0], [0, 2.41, -0.28], [0, 0.68, 3.21]]}, {"site": "S1", "mean": -1.87, "tensor": [[-1.12, 0, 0], [0, -2.35, -0.56], [0, -0.84, -2.13]]}, {"site": "S2", "mean": -1.96, "tensor": [[-1.07, 0, 0], [0, -1.54, 0.49], [0, 0.21, -3.26]]}, {"site": "S3", "mean": -1.95, "tensor": [[-2.9, -0.36, 0.3], [-0.26, -1.53, 0.32], [0.28, 0.19, -1.41]]}], "infrared_active_frequencies_cm-1": [23, 28, 33, 38, 51, 54, 60, 62, 68, 72, 83, 119, 132, 147, 170, 184, 206, 212, 221, 227, 250, 260, 263, 264, 277, 278, 285, 290, 386, 389, 474, 485, 497, 505, 514], "permittivity_that_each_adds": [1.67, 0.29, 0.11, 0.24, 0.0, 0.05, 0.08, 0.0, 0.21, 0.03, 0.01, 1.23, 0.71, 0.64, 0.02, 0.0, 0.03, 0.04, 0.0, 0.0, 0.08, 0.01, 0.03, 0.0, 0.08, 0.09, 0.0, 0.0, 0.01, 0.0, 0.3, 0.29, 0.02, 0.0, 0.16], "other_optical_frequencies_cm-1": [27, 31, 47, 68, 155, 176, 208, 245, 272, 483], "highest_polar_longitudinal_frequency_cm-1": 534}, "ground_state": {"method": "r²SCAN", "program": "dft", "energy_above_hull_meV_per_atom": 0, "magnetic_order": "none"}, "notes_on_the_results": {"notes": ["The least direct gap is only 0.94 eV in r²SCAN, whose gaps are usually too narrow, so the electronic permittivity and the figures that follow from it may be too large. In our tests r²SCAN's ε∞ was 7% above measurement in GaAs, but 29% in Cu₂O, whose band edge has d states.", "Of the 6.45 that the ions add to the mean permittivity, 1.67 comes from the vibration at 23 cm⁻¹ (kinetic energy 50% Hg and 42% Ag), 1.23 from that at 119 cm⁻¹ (55% S, 21% Ag, 14% Si and 10% Hg) and 0.71 from that at 132 cm⁻¹ (51% S, 26% Ag and 18% Si). The polar vibrations' mean frequency, weighted by what each adds and taken over inverse squares, is 40 cm⁻¹.", "The lowest optical vibration's kinetic energy is 50% Hg and 42% Ag, and the highest one's 64% Si and 36% S."], "on_the_method": {"known_error": "In our tests against measurements, in r²SCAN, electronic permittivities over 5, in transition metals' compounds, were typically 16% too high (12 crystals), and static ones under 20 in those compounds were 13% off (10, mostly measured at room temperature)."}}, "run_times": {"this_property": ["r²SCAN DFPT Γ-point phonons, permittivity and Born charges with their ground state (16 atoms, 72 k-points, 294-point k-mesh for the density and further k-points of its own for the field's response): 4.0 min on 16 vCPUs (AMD EPYC).", "r²SCAN DFPT Γ-point phonons with their ground state (16 atoms, 250 k-points): 3.8 min on 16 vCPUs (AMD EPYC).", "Together these used 2.1 vCPU-hours."]}}